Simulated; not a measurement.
{"formula": "RbAu5", "space_group": "P6/mmm", "property": "plasma frequency and Fermi velocity", "method": {"name": "r²SCAN", "program": "The DFT code and BoltzTraP2 26.3.1", "known_error": "In our tests on 28 metals, its plasma frequencies missed the measured ones by 13% in the median and were mostly too high, most of all in the magnets Fe and FeSn, at 1.7 and 2.6 times the measured."}, "notes": ["BoltzTraP2 interpolated the bands from 780 irreducible k-points. The sums over the Fermi surface are at 300 K, without spin–orbit coupling. The plasma frequency is Drude's, unscreened. All electrons are taken to have one mean free path λ, which isn't calculated. Correlations that make electrons heavier are left out."], "values": {"plasma_frequency_eV": 5.13, "rms_fermi_velocity_1e5_m_per_s": 9.67, "resistivity_times_mean_free_path_1e-16_ohm_m2": 19.1, "lowest_plasma_frequency_eV": 4.58, "highest_plasma_frequency_eV": 6.08, "resistivity_times_mean_free_path_along_best_axis_1e-16_ohm_m2": 14.4, "resistivity_times_mean_free_path_along_worst_axis_1e-16_ohm_m2": 22.8}, "structure": {"cell": {"a": 5.843, "c": 4.461}, "sites": [["Rb", "1a", 0, 0, 0], ["Au", "2c", "1/3", "2/3", 0], ["Au", "3g", 0.5, 0, 0.5]], "relaxed_in": "r²SCAN", "starting_structure": "a measured one from the Crystallography Open Database"}, "ground_state": {"method": "r²SCAN", "program": "dft", "energy_above_hull_meV_per_atom": 0, "magnetic_order": "none"}, "notes_on_the_results": {"notes": ["The plasma frequency is 4.58 eV in the ab plane and 6.08 along c, with a root mean square of 5.13. On their own k-mesh, these sums have 0.24 states per eV and atom at the Fermi level.", "The resistivity times λ is 22.8 × 10⁻¹⁶ Ω m² in the ab plane and 14.4 along c, with a harmonic mean of 19.1."]}, "run_times": {"this_property": ["r²SCAN single point with band energies, 2 runs (6 atoms, 441 k-points): 11 s (bands at 60 k-points) and 15 s (bands at 128 k-points) on 4 vCPUs (AMD EPYC).", "r²SCAN single point with band energies, 5 runs (6 atoms, 441 k-points): from 8 s (bands at 330 k-points) to 14 s (bands at 320 k-points) on 16 vCPUs (AMD EPYC), summing to 54 s.", "BoltzTraP2, band interpolation and Boltzmann transport, 4 runs (6 atoms, 3 bands): from 9 s (128 irreducible k-points) to 12 s (780 irreducible k-points) on 4 vCPUs (AMD EPYC), summing to 40 s.", "Together these used 19 vCPU-minutes."]}}